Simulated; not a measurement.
{"formula": "KNaPrTaO5", "space_group": "P4/nmm", "property": "effective masses", "method": {"name": "r²SCAN without spin–orbit coupling or phonons, as the bare bands' conductivity masses, averaged over each edge's carriers at 300 K", "program": "Our DFT code and BoltzTraP2 26.3.1", "known_error": "We have no test with 4f electrons in the core, and in our tests against HSE06 with spin–orbit coupling, r²SCAN's mean masses were 8% off for the electrons of 12 semiconductors and 13% off for the holes of nine, which were mostly too light."}, "notes": ["A carrier's mass is the harmonic mean over directions.", "The distance to the next band is the least at one k-point, among the states within 0.1 eV of the edge.", "Real 4f levels, which are left out, can lie within the gap, and then take the place of a band edge.", "Values are capped at 50 mₑ. A heavier mass is only rough, and the interpolation's noise can make it far too light.", "The remaining notes are on the crystal's structure and ground state.", "Pr is calculated as trivalent, with its 4f electrons held in the core, so their moment and levels are left out. Its PAW file is pslibrary's, regenerated with an added f projector that was set by agreement with VASP.", "The gap in r²SCAN is usually too narrow, but the 4f levels that are left out, above all Pr's and Tb's, can really lie inside a wide gap, and make the real one narrower still.", "The ground state's values with spin–orbit coupling are our DFT code's without it, plus the changes that VASP finds in r²SCAN, since our DFT code can't add it with our PAW files that hold 4f electrons in the core."], "structure": {"origin_choice": 2, "cell": {"a": 5.771, "c": 8.261}, "sites": [["K", "2a", 0.75, 0.25, 0], ["Na", "2c", 0.25, 0.25, 0.2406], ["Pr", "2b", 0.75, 0.25, 0.5], ["Ta", "2c", 0.25, 0.25, 0.7447], ["O", "2c", 0.25, 0.25, 0.9672], ["O", "8j", 0.0209, 0.0209, 0.6745]], "relaxed_in": "r²SCAN", "starting_structure": "a calculated one from the Materials Project"}, "values": {"electron_mass_mₑ": 0.91, "electron_masses_by_direction_mₑ": {"in the ab plane": 0.76, "along c": 1.5}, "electron_density_of_states_mass_mₑ": 0.96, "effective_density_of_conduction_states_at_300_K_per_cm3": 2.3e+19, "conduction_bottom_at": "Z", "distance_to_the_next_conduction_band_eV": 0.81, "hole_mass_mₑ": 2.0, "hole_masses_by_direction_mₑ": {"in the ab plane": 1.3, "along c": "over 50"}, "hole_density_of_states_mass_mₑ": 3.4, "effective_density_of_valence_states_at_300_K_per_cm3": 1.6e+20, "valence_top_at": "Γ", "distance_to_the_next_valence_band_eV": 0.36}, "ground_state": {"method": "r²SCAN", "program": "our DFT code", "energy_above_hull_meV_per_atom": 0, "magnetic_order_without_4f_moments": "none"}, "notes_on_the_results": {"notes": ["The valence band comes within 0.02 eV of its top at Z too.", "Holes, whose edge lies at Γ: 1.32 mₑ in the ab plane and 35000 along c, with a harmonic mean of 1.98. Their band comes within 0.02 eV of that edge at Z, where the gap counts as direct. Their density-of-states mass, with all bands and valleys, is 3.41 mₑ. At the edge's own wavevector, the next band lies 0.47 eV lower. Among the states within 0.1 eV of the edge, that vertical distance falls to about 0.36 eV."]}, "run_times": {"this_property": ["Our DFT code, r²SCAN single point with band energies, 2 runs (18 atoms, 36 k-points): 11 s (bands at 30 k-points) and 11 s (bands at 1 k-point) on 4 vCPUs (AMD EPYC).", "Our DFT code, r²SCAN single point with band energies, 4 runs (18 atoms, 36 k-points): from 9 s (bands at 75 k-points) to 23 s (bands at 320 k-points) on 16 vCPUs (AMD EPYC), summing to 65 s.", "BoltzTraP2, band interpolation and Boltzmann transport (18 atoms, 6 bands, 198 irreducible k-points): 4 s on 4 vCPUs (AMD EPYC).", "Together these used 19 vCPU-minutes."]}}